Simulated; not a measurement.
{"formula": "ReBr3", "space_group": "R-3m", "property": "band gap", "method": {"name": "HSE06, without phonons or spin–orbit coupling, but for the values that name the coupling", "program": "our DFT code", "known_error": "We have no test on such crystals, and in our tests on other compounds of early transition metals HSE06 was usually wider than the measured gap, mostly an edge of absorption, by 0.4 to 1.0 eV."}, "notes": ["HSE06's band edges were sought on its k-mesh, at points where the ground state's bands lie at or near their edges, and where its own levels pointed to a narrower gap. So a place that symmetry doesn't fix is usually taken from those bands, and is only rough.", "The change that spin–orbit coupling makes to the gap is from HSE06 made self-consistent with it.", "Coordinates of k are in the reciprocal axes of the conventional cell."], "structure": {"cell": {"a": 10.658, "c": 21.831}, "sites": [["Re", "18h", 0.076, 0.924, 0.2756], ["Br", "18h", 0.1068, 0.8932, 0.1682], ["Br", "18h", 0.1062, 0.8938, 0.3885], ["Br", "18h", 0.1594, 0.8406, 0.7221]], "relaxed_in": "r²SCAN+rVV10", "starting_structure": "a calculated one from the Materials Cloud three-dimensional crystals database, as copied in the data set Massive Atomic Diversity"}, "values": {"band_gap_eV": 1.46, "gap_type": "indirect, but nearly direct", "valence_top_at": "near k = (0.33, 0.33, 0)", "conduction_bottom_at": "zone-boundary point k = (0, 0, 1.5)", "least_direct_gap_eV": 1.48, "least_direct_gap_at": "zone-boundary point k = (0, 0.5, 1)", "band_gap_with_spin_orbit_eV": 1.45, "gap_type_with_spin_orbit": "direct, or nearly so", "least_direct_gap_with_spin_orbit_eV": 1.45}, "ground_state": {"method": "r²SCAN+rVV10", "program": "our DFT code", "energy_above_hull_meV_per_atom": 0, "band_gap_eV": 1.0, "band_gap_with_spin_orbit_eV": 0.99, "magnetic_order": "none"}, "notes_on_the_results": {"notes": ["The remaining notes are on the crystal's structure and ground state.", "An estimate puts this formula's other structure higher. It rests on a stored DFT result in VASP's r²SCAN+rVV10, shifted by a fit to the scale of our DFT code's r²SCAN+rVV10. Only the shift depends on a structure that a learned potential relaxed."]}, "run_times": {"this_property": ["Our DFT code, HSE06 single point with band energies (24 atoms, 3×3×3 k-mesh, bands at 3 k-points): 46 s on 32 vCPUs (AMD EPYC).", "Our DFT code, HSE06 single point with band energies (24 atoms, 9 k-points, bands at 3 k-points): 40 s on 16 vCPUs (AMD EPYC).", "Our DFT code, HSE06+SOC single point with band energies (24 atoms, 9 k-points, bands at 3 k-points): 2.9 min on 32 vCPUs (AMD EPYC).", "Together these used 2.1 vCPU-hours."]}}